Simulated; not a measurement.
{"material": "monolayer α-In₂Se₃ (octahedral In down) on PtTe₂", "family": "contacts to monolayer semiconductors", "design": {"channel": "octa-down-In2Se3", "contact": "PtTe2", "face": null}, "system": "monolayer α-In₂Se₃ (octahedral In down) on PtTe₂", "channel": "α-In₂Se₃ (octahedral In down)", "contact": "PtTe₂", "contact_structure": "1T", "contact_face": "(0001)", "method": "One unstrained sheet on a slab of the contact, relaxed in r²SCAN+rVV10 by our DFT code, with 0.1 eV of Gaussian smearing, from a structure that the learned potential PET-MAD had chosen and relaxed. The free sheet's HSE06 band edges, with spin–orbit shifts from r²SCAN in VASP, are placed by the electrostatic potential at the sheet's innermost atoms. The values are the cells' weighted mean.", "check_against_measurements": {"summary": "Against published spectra of 18 monolayers on clean conductors (such as those of Bruix et al.), hole barriers were 0.20 eV off (root mean square, and 0.64 at worst), and the change from one channel to another 0.13 eV off, while three monolayer transistors' electron barriers (Xing et al. and Liu et al.) were 0.16 to 0.63 eV under the calculated ones. The change from one contact to another is much less sure: in those spectra it was 0.23 eV off, no better than predicting no change (0.20), and in devices, mostly of thicker flakes that were calculated as one sheet, it was 0.34 eV off against 0.42, a gain that rests on one laboratory's series, with only 5 of 14 large calculated changes measured at half their size or more. One more measured contact gave no result, as its relaxation didn't settle. A later comparison, with one spectrum each of MoSSe, WSSe, PtTe₂, phosphorene, arsenene and PbI₂ (such as that of Sakano et al.), was worse: their hole barriers were 0.38 eV off (0.73 for phosphorene), and a change of channel 0.41 eV, against 0.73 for predicting none. Beyond those, only the dichalcogenides of Mo and W, PtSe₂, InSe and GaSe were compared. The other properties, the metallic compounds and most of the other contacts weren't.", "properties": {"electron barrier": {"bar": "missed, with an error of 0.23 eV in a change of contact in spectra, against 0.20 for predicting no change, though it met the bar in devices and, over all the spectra, for a change of channel", "least_change_taken_as_resolved": "0.45 eV"}, "hole barrier": {"bar": "missed, with an error of 0.23 eV in a change of contact in spectra, against 0.20 for predicting no change, though it met the bar in devices and, over all the spectra, for a change of channel", "least_change_taken_as_resolved": "0.45 eV"}}, "failed": {"a barrier's change between two contacts, against spectra": "an error in a change of 0.23 eV, against a bar of 0.40 and 0.20 for predicting no change, though it beat that against devices"}}, "limits": "This is an ideal, clean and static contact to an undoped sheet, unlike a metal that is evaporated straight onto one. The free sheet's edges are moved rigidly, which leaves out the contact's screening of the gap and the mixing of their states. Barriers read from transistors can be far lower. Only pure Fe, Co and Ni have spin, and no charge density wave is looked for, though a contact's free top layer can relax into one. The sheet can shift one thin slab's work function by up to about 0.3 eV.", "notes": ["its edges are moved with the potential at its middle, so once carriers enter a band that lies on one side, the barriers can be off by about 0.3 eV"], "caution": "Some of these results are doubtful; see the notes after them.", "definitions": "The electron barrier is the sheet's conduction edge less the Fermi level, and the hole barrier the Fermi level less its valence edge. The spacing is between the two facing planes of atoms. The work of separation parts the two without letting either relax.", "free_sheet": {"structure": "α", "lattice_A": [4.028, 4.028], "ionisation_energy_eV": 6.893, "electron_affinity_eV": 5.355}, "values": {"electron_barrier_eV": -0.447, "hole_barrier_eV": 1.985, "work_function_of_slab_underside_eV": 4.351, "vacuum_level_change_on_adding_sheet_eV": -0.562, "rigid_work_of_separation_J_per_m2": 0.371, "spacing_between_outer_planes_A": 2.982}, "cells": [{"contact_thickness": "2 layers", "contact_strains": [-0.0034, -0.0034], "area_A2": 14.05, "weight": 1, "values": {"electron_barrier_eV": -0.447, "hole_barrier_eV": 1.985, "work_function_of_slab_underside_eV": 4.351, "vacuum_level_change_on_adding_sheet_eV": -0.562, "rigid_work_of_separation_J_per_m2": 0.371, "spacing_between_outer_planes_A": 2.982}, "largest_force_eV_per_A": 0.007, "structure_from_learned_potential": {"cell_A": [[4.028, 0.0, 0.0], [-2.014, 3.488, 0.0], [0.0, 0.0, 32.012]], "symbols": ["Se", "In", "Se", "In", "Se", "Te", "Pt", "Te", "Te", "Pt", "Te"], "positions_A": [[2.016, -1.104, 25.012], [2.016, 1.223, 23.782], [1.974, 1.192, 21.258], [3.979, 0.019, 19.606], [1.968, -1.143, 18.259], [-0.008, -0.001, 15.32], [2.008, 1.16, 13.939], [-0.006, 2.324, 12.578], [0.0, 0.0, 9.765], [2.014, 1.163, 8.393], [0.0, 2.326, 7.0]]}, "structure_after_dft": {"cell_A": [[4.028, 0.0, 0.0], [-2.014, 3.488, 0.0], [0.0, 0.0, 32.012]], "symbols": ["Se", "In", "Se", "In", "Se", "Te", "Pt", "Te", "Te", "Pt", "Te"], "positions_A": [[1.997, -1.126, 24.97], [1.997, 1.2, 23.741], [1.997, 1.187, 21.214], [4.012, 0.022, 19.562], [1.998, -1.141, 18.219], [-0.006, 0.006, 15.237], [2.009, 1.169, 13.857], [-0.005, 2.331, 12.509], [0.0, 0.0, 9.894], [2.014, 1.163, 8.549], [0.0, 2.326, 7.158]]}}], "notes_on_the_results": {"known_limit": "For monolayer α-In₂Se₃ (octahedral In down) on PtTe₂, the barriers depend on where in the sheet its HSE06 edges are lined up. If r²SCAN+rVV10's potential is read at the face that is away from the contact, in place of the innermost atoms, the electron barrier is about 0.21 eV higher, and the hole barrier as much lower, which is 14% of the sheet's gap. Which reading is the better is untested here, so that is an uncertainty, and not a correction. Both come from the same runs of our DFT code, and differ because the contact doesn't shift the potential evenly through the sheet.", "notes": ["the sheet is polar, so its ionisation energy and affinity are those of the side that faces the contact; on the free sheet's far side the vacuum level differs from that side's by −1.36 eV, in r²SCAN", "in the slab's own method the sheet's conduction edge lies at −0.58 eV from the Fermi level, so with 0.1 eV of smearing electrons enter that band and hold the Fermi level there; the electron barrier uses HSE06's edge with its spin–orbit shift, which lies at +0.13 eV from that one"]}, "run_times": ["starting structure from the learned potential PET-MAD (11 atoms): 21 s on 16 vCPUs (AMD EPYC).", "r²SCAN+rVV10 relaxation in our DFT code (11 atoms): 78 s on 16 vCPUs (Intel Xeon).", "r²SCAN+rVV10 single point in our DFT code (11 atoms): 55 s on 16 vCPUs (Intel Xeon).", "r²SCAN+rVV10 single points on the whole and its two parts in our DFT code (11 atoms): 56 s on 16 vCPUs (AMD EPYC)."]}